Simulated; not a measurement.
{"formula": "La6As2PSe3", "space_group": "C2/m", "property": "orbital make-up of the electronic states", "method": {"name": "r²SCAN+rVV10, with Löwdin's projections of the states", "program": "our DFT code", "known_error": "In our tests on 61 crystals, our DFT code and VASP agreed within 0.05 eV on a centre and 1 point on a share nine times in ten, but another choice of orbitals often changes a share by 10 to 60% of itself, and typically moves a centre by 0.1 eV, or by 0.3 for an early metal's d and 0.7 for a metal's p."}, "notes": ["Our DFT code projects the states on free atoms' orbitals, made orthogonal by Löwdin's method, and our own script averages over energy, so counts and shares are approximate.", "A shell's centre is the mean energy of the middle 80% of its filled states, over all its element's atoms, and its marks are the means around their 10% and 90% points. Its count includes its share of the bonds, so a formally empty shell has one too.", "Energies are from the Fermi level, and states are counted down to −12 eV, or −17 for La 5d, As 4s, As 4p, P 3p and Se 4p. A shell may have gaps between its marks, so its centre is a mean and needn't be a level. Weight in a distant band can pull a mark far out, and the centre too.", "Densities of states are of both spins, and are converged to about 5%, except beside narrow peaks and in dips. Those at the Fermi level are averaged over about 0.1 eV, so beside a steep edge they take in its tail.", "The rest of the states lies in shells that aren't named, such as most elements' outer s, or in no orbital, as between the atoms. Most metals' empty p shells aren't projected on, so their neighbours' counts and shares take in part of that weight.", "The d shell of La is wide enough to take in part of the neighbours' states, so its weight in the filled states and at the Fermi level can be too high.", "The f shell of La is empty in the free atom, so its count is mixed in from other states, and its weight in the filled states and at the Fermi level depends much on the projection.", "These states are calculated without spin–orbit coupling, which would split Se 4p."], "values": {"filled_shells": {"La 5d": {"electrons_per_atom": 2.0, "centre_eV": null, "lower_mark_eV": null, "upper_mark_eV": -0.4}, "La 4f": {"electrons_per_atom": 0.2, "centre_eV": -2.38, "lower_mark_eV": -4.8, "upper_mark_eV": -0.2}, "As 4s": {"electrons_per_atom": 1.4, "centre_eV": -10.56, "lower_mark_eV": -10.6, "upper_mark_eV": -10.5}, "As 4p": {"electrons_per_atom": 3.7, "centre_eV": -2.57, "lower_mark_eV": -3.4, "upper_mark_eV": -2.2}, "P 3p": {"electrons_per_atom": 3.8, "centre_eV": -2.67, "lower_mark_eV": -3.4, "upper_mark_eV": -2.3}, "Se 4p": {"electrons_per_atom": 4.5, "centre_eV": -4.18, "lower_mark_eV": -4.8, "upper_mark_eV": -3.1}}, "states_at_the_fermi_level_per_eV_per_atom": 0.39, "mean_states_per_eV_per_atom_in_ranges_from_the_fermi_level": {"−1.5 to 0 eV": 0.17, "−0.3 to 0 eV": 0.34, "0 to 0.3 eV": 0.41, "0 to 1.5 eV": 0.75}, "shares_at_the_fermi_level_percent": {"La 5d": 75, "La 4f": 13, "Se 4p": 4, "As 4p": 3, "P 3p": 1, "the rest": 4}, "states_at_the_fermi_level_per_eV_per_atom_of_its_element": {"La 5d": 0.59, "La 4f": 0.1, "As 4s": 0.001, "As 4p": 0.069, "P 3p": 0.054, "Se 4p": 0.06}}, "structure": {"cell": {"a": 18.852, "b": 4.309, "c": 8.658, "beta": 103.49}, "sites": [["La", "4i", 0.162, 0, 0.0859], ["La", "4i", 0.1682, 0, 0.5785], ["La", "4i", 0.4986, 0, 0.7612], ["As", "4i", 0.3335, 0, 0.6668], ["P", "2a", 0, 0, 0], ["Se", "2c", 0, 0, 0.5], ["Se", "4i", 0.3324, 0, 0.1665]], "relaxed_in": "r²SCAN+rVV10", "starting_structure": "a calculated one from the Alexandria database"}, "ground_state": {"method": "r²SCAN+rVV10", "program": "our DFT code", "energy_above_hull_meV_per_atom": 0, "magnetic_order": "none"}, "notes_on_the_results": {"notes": ["Part of La 5d lies far down, among the s bands, which pull its lower mark down to −8.7 eV, and can pull its centre too, which comes out at −3.14 eV, so neither is given as a value.", "Within 1.5 eV of the Fermi level the density of states, per eV and atom and averaged over about 0.1 eV, is highest (1.65) at the upper end of that range. Unaveraged, it is under 0.002, as in a gap or a very light band, from about −1.82 to −1.27 eV."]}, "run_times": {"this_property": ["Our DFT code, r²SCAN+rVV10 single point with density of states (12 atoms, 405 k-points, 2,048-point k-mesh for the density of states): 2.1 min on 16 vCPUs (AMD EPYC)."]}}